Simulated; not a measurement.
{"formula": "Mn2Si2O7", "space_group": "Cmcm", "property": "band gap and magnetic moments under pressure", "method": {"name": "r²SCAN+U (U = 1.7 eV on Mn), from cells of slightly less and more volume with the shape and atoms relaxed, at 0 K", "program": "dft", "known_error": "In our tests of r²SCAN on nine mostly stiff crystals without moments, the gap's dE/d ln V was on average 1.0 eV from the measured one and its dE/dP 7 meV per GPa, though a soft crystal's error per GPa can be many times that, and those tests say nothing of a magnet's slopes."}, "notes": ["The remaining notes are on the crystal's structure and ground state.", "In our tests on oxides, the gap in r²SCAN with a U missed measured ones by 0.5 eV on average, and was about as often too wide as too narrow.", "r²SCAN+U can choose the wrong magnetic order, or give one to a crystal that really has none."], "caution": "Some of these results are doubtful; see the notes after them.", "structure": {"cell": {"a": 5.272, "b": 8.201, "c": 12.307}, "sites": [["Mn", "4a", 0, 0, 0], ["Mn", "4c", 0, 0.0312, 0.25], ["Si", "8f", 0, 0.3393, 0.6321], ["O", "4c", 0, 0.7619, 0.25], ["O", "8f", 0, 0.2177, 0.5332], ["O", "16h", 0.245, 0.0462, 0.1356]], "relaxed_in": "r²SCAN+U (U = 1.7 eV on Mn)", "starting_structure": "a calculated one from the Alexandria database"}, "values": {"gap_slope_with_pressure_meV_per_GPa": null, "gap_slope_with_log_volume_eV": null, "least_direct_gap_slope_with_log_volume_eV": null, "log_moment_slope_with_log_volume": 0.11, "hydrostatic_bulk_modulus_GPa": 86.7}, "ground_state": {"method": "r²SCAN+U", "program": "dft", "energy_above_hull_meV_per_atom": 92, "band_gap_eV": 1.64, "magnetic_order": "antiferromagnetic"}, "notes_on_the_results": {"notes": ["With 2% less and more volume (steps of 0.02 in ln V), and the shape and atoms relaxed, in the same magnetic order, the pressure changes by +1.77 and −1.69 GPa, which is a bulk modulus of 86.7 GPa. Each 1% of volume changes a by 0.04%, b by 0.64% and c by 0.32%.", "The r²SCAN+U gap changes by −8 meV when squeezed and by −1 meV when stretched. Those make no single slope. The squeezed side alone gives a dE/d ln V of 0.42 eV and the stretched side −0.04, and neither counts as a result.", "The least direct gap changes by −44 meV when squeezed and by +30 meV when stretched. Those make no single slope. The squeezed side alone gives a dE/d ln V of 2.20 eV and the stretched side 1.49, and neither counts as a result.", "The integral of the spin density's size, which is 0.76 μB per atom, changes by −0.20% when squeezed and by +0.22% when stretched, so d ln m/d ln V is 0.11."]}, "run_times": {"this_property": ["r²SCAN+U relaxation in a fixed cell, 9 runs (44 atoms, 72 k-points, spin-polarised): from 26 s (3 steps) to 2.7 min (8 steps) on 16 vCPUs, summing to 11 min.", "r²SCAN+U single point with band energies, 3 runs (44 atoms, 72 k-points, spin-polarised): from 47 s (bands at 36 k-points) to 81 s (bands at 37 k-points) on 16 vCPUs (Intel Xeon), summing to 3.3 min.", "Together these used 3.9 vCPU-hours."]}}